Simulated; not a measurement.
{"formula": "Ca8AsP3I4", "space_group": "R-3m", "property": "point defect", "of": {"defect": "Li on Ca's site", "site": ["Ca", "18h", 0.1648, 0.8352, 0.6026]}, "method": {"name": "r²SCAN+rVV10 supercell at one k-point, searched from several starting structures in PBEsol, corrected for its size, and set against HSE06's band edges", "program": "VASP 6.6.1, with our DFT code for the band edges and the permittivity, and pydefect 0.10.1 for the correction", "known_error": "Twenty-four acceptors' levels were 0.26 eV from measured ones on average, and mostly too deep, and localised holes were up to 0.8 eV too deep; formation energies were 0.5 eV off for Schottky and Frenkel pairs, nearly all in halides, and a like calculation of neutral oxygen vacancies was 0.8 eV off."}, "notes": ["Only the nearest neighbours are listed, so longer bonds may be left out.", "The remaining notes are on the crystal's structure and ground state.", "The gap in r²SCAN+rVV10 is typically 20 to 30% too narrow, by our tests."], "caution": "Some of these results are doubtful; see the notes after them.", "values": {"host_band_gap_eV": 2.27, "stable_charges": [0, -1], "further_charges_may_be_stable": true, "transition_levels": [{"charges": "0/-1", "above_valence_band_eV": 0.58, "below_conduction_band_eV": 1.69, "kind": "hole localised at the defect"}], "formation_energy_with_fermi_level_at_valence_band_top_eV": {"0": 1.14, "-1": 1.72}, "formation_energy_with_fermi_level_in_mid_gap_eV": 0.58, "growth_for_these_energies": {"favours_the_defect": "most", "chemical_potentials_from_elements_at_0_K_eV": {"Li": -1.09, "Ca": -2.23}, "in_equilibrium_with": ["solid Ca₂AsI from the Materials Project", "solid Ca₂PI from the Materials Project", "solid Ca₅P₈ from the Materials Project", "solid Ca₃AsI₃ from the Materials Project", "solid LiCaAs from the Materials Project"]}, "unpaired_electrons": {"0": 1, "-1": 0}}, "structure": {"cell": {"a": 8.6, "c": 22.118}, "sites": [["Ca", "6c", 0, 0, 0.2697], ["Ca", "18h", 0.1648, 0.8352, 0.6026], ["As", "3a", 0, 0, 0], ["P", "9e", 0.5, 0, 0], ["I", "3b", 0, 0, 0.5], ["I", "9d", 0.5, 0, 0.5]], "relaxed_in": "r²SCAN+rVV10", "starting_structure": "a calculated one from the Alexandria database"}, "ground_state": {"method": "r²SCAN+rVV10", "program": "our DFT code", "energy_above_hull_meV_per_atom": 1, "magnetic_order": "none"}, "notes_on_the_results": {"notes": ["Charges from +1 to −1 were calculated, in a supercell of 64 atoms whose images lie 12.4 Å apart. There, at one mean-value k-point, away from Γ, VASP relaxed nine defect structures with PBEsol, and then, with r²SCAN+rVV10, the best at each charge that the defect held. A relaxation stops, often at its first step in the second functional, once it is predicted to gain under 4 meV more in the first or 8 meV in the second, and that gain is counted. One that runs out of steps may have up to 50 meV left. The size correction (after Kumagai and Oba) uses a static permittivity of 9.9 to 11.7 by axis. Of two sites it is on the one that is lowest at a charge of −1, by 0.04 eV in PBEsol. Its other charges were started only there, and on another site its levels may differ.", "Aligned by the mean electrostatic potential, HSE06's valence-band top lies 0.25 eV below r²SCAN+rVV10's, and its conduction-band bottom 0.19 eV above r²SCAN+rVV10's, whose gap is 1.83 eV with the supercell's settings. These values leave out spin–orbit coupling, which narrows the ground state's gap by 0.06 eV. Unless it is said below, a deep level stays put while those edges move, so its depth changes by that edge's shift.", "At the level (0/−1) the hole is localised on and around one As (one with 5 Ca and 1 Li neighbours). Its energy is taken from the orbital that it empties, in the distorted cell with that orbital filled, since r²SCAN would spread it out, and moves with the valence-band top from r²SCAN to HSE06. In our tests holes that spread this far over their neighbours came out 0.2 to 0.3 eV too deep in a cell of the usual size. It isn't known whether the defect can turn positive, since no starting structure put a second hole into the first one's distortion.", "At a charge of −1, it has 2 P at 2.62 Å and 1 As at 2.66 Å, where Ca had 2 P at 2.85 Å, 1 As at 2.88 Å and 3 I at 3.34 to 3.37 Å (of which 3 I are now 3.76 to 3.83 Å away), and lies 0.6 Å off the site. At a charge of 0 the defect has the localised hole. 36% of its orbital is on one As, with 27% in all on two P and 6% on another As, up to 8.5 Å away. The first As's bond to Li, of 2.66 Å, lengthens by 0.11 Å, and its 5 bonds to Ca, of 2.85 to 2.88 Å, lengthen by between 0.05 and 0.09 Å.", "The following capture's numbers are only for information, and aren't settled, since the carrier is loosely trapped, and in GaN such a one's emission came out 0.8 eV too low. At a charge of 0 the defect can capture an electron from the conduction-band bottom, which frees 1.69 eV. The atoms then move, by 1.8 amu^½ Å in mass-weighted distance, and give 0.32 eV to phonons, so the emission peaks at 1.37 eV. Of that relaxation, 0.13 eV is the correction for the cell's size, mostly for the ions' polarisation beyond it. The motion and its forces are only those within the cell. By the forces that set off that motion, the phonons' mean energy is 31 meV, and so the Huang–Rhys factor is 10. That makes the band 0.24 eV wide at half its height in the cold, and 0.32 eV at 300 K. The two states' parabolas cross 1.4 eV up, which is the classical barrier to capture without light. Any error in HSE06's gap passes into these energies.", "I₂ is taken as no richer than at 1000 K and 1 bar, and all else is at 0 K. With the Fermi level less than 0.55 eV below the conduction-band bottom its energy is below zero, so it would form until it had pushed the Fermi level back."]}, "run_times": {"this_property": ["Our DFT code, r²SCAN single point, 2 runs (16 atoms): 11 s (25 k-points) and 24 s (108 k-points) on 4 vCPUs (Intel Xeon).", "Our DFT code, r²SCAN single point with band energies (16 atoms, 25 k-points, bands at 35 k-points): 10 s on 16 vCPUs (Intel Xeon).", "Our DFT code, r²SCAN single point with band energies, 2 runs (16 atoms): 10 s (25 k-points, bands at 3 k-points) and 22 s (50 k-points, bands at 4 k-points) on 4 vCPUs (Intel Xeon).", "Our DFT code, HSE06 single point (16 atoms, 25 k-points): 54 s on 16 vCPUs (Intel Xeon).", "Our DFT code, r²SCAN DFPT Γ-point phonons, permittivity and Born charges with their ground state (16 atoms, 50 k-points, further k-points of its own for the field's response): 1.8 min on 16 vCPUs (Intel Xeon).", "pydefect, finite-size charge corrections, 15 runs: 2 to 4 s each on 4 vCPUs, summing to 36 s.", "Its runs, timed or not, include those on the perfect crystal, and any on an element, but not those behind its hull of competing phases."]}}